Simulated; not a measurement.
{"formula": "Ag2CdGeTe3Se", "space_group": "Cm", "property": "point defect", "of": {"defect": "Pr on Cd's site"}, "method": {"name": "r²SCAN+rVV10 supercell at one k-point, searched from several starting structures in PBEsol, corrected for its size, and set against HSE06's band edges, with the 4f electrons of Pr held in the core, as many as Pr³⁺ has", "program": "VASP 6.6.1, with our DFT code for the band edges and the permittivity, and pydefect 0.10.1 for the correction", "known_error": "This sort of defect wasn't checked systematically, but donors' levels deeper than 0.1 eV were 0.4 eV from measured ones on average, and anion vacancies' 0.6 eV; any level at which the 4f shell of Pr gains or loses an electron is missing, and so is any charge that needs one; formation energies were 0.5 eV off for Schottky and Frenkel pairs, nearly all in halides, and a like calculation of neutral oxygen vacancies was 0.8 eV off."}, "notes": ["Charges from +1 to −1 were calculated, in a supercell of 48 atoms whose images lie 11.6 Å apart. There, at one mean-value k-point, away from Γ, VASP relaxed twelve defect structures with PBEsol, and then, with r²SCAN+rVV10, the best at each charge that the defect held. A relaxation stops, often at its first step in the second functional, once it is predicted to gain under 4 meV more in the first or 8 meV in the second, and that gain is counted. One that runs out of steps may have up to 50 meV left. The size correction (after Kumagai and Oba) uses a static permittivity of 11.3 to 12.0 by axis, from our DFT code's perturbation theory with r²SCAN. That functional gives this crystal a direct gap of only 0.30 eV, so the permittivity is a rough one, from a coarse k-mesh that avoids the points of high symmetry.", "The 4f electrons of Pr are held in the core, so any band edge, level or trapping that they would bring is left out.", "Only the nearest neighbours are listed, so longer bonds may be left out.", "The remaining notes are on the crystal's structure and ground state.", "The ground state's two gaps alone don't show whether spin–orbit coupling has inverted the bands.", "r²SCAN+rVV10 puts Cu's and Ag's filled d levels too high, so such a compound's gap is typically 0.6 to 1.1 eV too narrow, and can close.", "With spin–orbit coupling a gap in r²SCAN+rVV10 is usually too narrow, unless the bands are inverted, so it needn't be nearer the real one than the gap without."], "structure": {"cell": {"a": 8.714, "b": 8.848, "c": 7.561, "beta": 124.39}, "sites": [["Ag", "4b", 0, 0.2339, 0], ["Cd", "2a", 0.5094, 0, 0.4776], ["Ge", "2a", 0.0196, 0, 0.4802], ["Te", "2a", 0.6554, 0, 0.2217], ["Te", "4b", 0.1229, 0.234, 0.7317], ["Se", "2a", 0.1312, 0, 0.2537]], "relaxed_in": "r²SCAN+rVV10", "starting_structure": "a calculated one from the Open Quantum Materials Database"}, "values": {"host_band_gap_eV": 0.64, "stable_charges": [1, 0], "transition_levels": [{"charges": "+1/0", "above_valence_band_eV": 0.63, "below_conduction_band_eV": 0.01, "kind": "shallow donor"}], "formation_energy_with_fermi_level_at_valence_band_top_eV": {"+1": 1.32, "0": 1.95, "-1": 2.85}, "formation_energy_with_fermi_level_in_mid_gap_eV": 1.64, "growth_for_these_energies": {"favours_the_defect": "most", "chemical_potentials_from_elements_at_0_K_eV": {"Pr": -5.01, "Cd": -1.03}, "in_equilibrium_with": ["the phases into which the crystal would decompose, in its place", "elemental Te", "solid CdSe from the Materials Project", "solid PrTe₂Se from Alexandria"]}}, "ground_state": {"method": "r²SCAN+rVV10", "program": "our DFT code", "energy_above_hull_meV_per_atom": 27, "magnetic_order": "none"}, "notes_on_the_results": {"notes": ["Aligned by the mean electrostatic potential, HSE06's valence-band top lies 0.27 eV below r²SCAN+rVV10's, and its conduction-band bottom 0.14 eV above r²SCAN+rVV10's, whose gap is 0.23 eV with the supercell's settings. These values leave out spin–orbit coupling, which narrows the ground state's gap by 0.11 eV. Unless it is said below, a deep level stays put while those edges move, so its depth changes by that edge's shift.", "The level (+1/0) is shallow: no deeper state of its electron was found by a search that began in PBEsol, and a hydrogen-like model with a calculated band mass of 0.11 free-electron masses binds it by roughly 0.011 eV. No negative state was found to be stable in the gap (though the crossing (+1/−1) lies only 0.13 eV inside the conduction band).", "At a charge of +1, it has 1 Se at 2.83 Å, 3 Te at 3.12 to 3.32 Å and 2 Ag at 3.33 to 3.37 Å, where Cd had 1 Se at 2.72 Å and 3 Te at 2.84 Å, and lies 1.1 Å off the site.", "At a charge of −1 it or the atoms near it can rearrange, but the best such structure that was found misses being stable by 0.26 eV where it comes nearest: it has 1 Se at 2.88 Å and 3 Te at 3.03 to 3.12 Å, where Cd had 1 Se at 2.72 Å and 3 Te at 2.84 Å, and lies 1.4 Å off the site, and 2 Te atoms have moved 0.7 to 0.8 Å towards the defect's site.", "These energies put the crystal 27 meV per atom above its competing phases of other formulas, which is within the functional's error, so it is taken as level with them, which narrows the chemical potentials' range or fixes them."]}, "run_times": {"this_property": ["Our DFT code, r²SCAN single point, 2 runs (8 atoms): 9 s (36 k-points) and 26 s (180 k-points) on 4 vCPUs (AMD EPYC).", "Our DFT code, r²SCAN single point with band energies (8 atoms, 100 k-points, bands at 147 k-points): 17 s on 16 vCPUs (AMD EPYC).", "Our DFT code, r²SCAN single point with band energies, 3 runs (8 atoms): from 18 s (75 k-points, bands at 4 k-points) to 22 s (100 k-points, bands at 30 k-points) on 4 vCPUs (AMD EPYC), summing to 59 s.", "Our DFT code, HSE06 single point with band energies, 2 runs (8 atoms, 75 k-points): 2.5 min (bands at 3 k-points) and 5.2 min (bands at 5 k-points) on 16 vCPUs (AMD EPYC).", "Our DFT code, HSE06 single point (8 atoms, 75 k-points): 2.1 min on 16 vCPUs (AMD EPYC).", "Our DFT code, r²SCAN DFPT permittivity and Born charges with their ground state (8 atoms, 32 k-points): 3.3 min on 16 vCPUs (AMD EPYC).", "Our DFT code, r²SCAN DFPT Γ-point phonons with their ground state (8 atoms, 32 k-points): 12 min on 16 vCPUs (AMD EPYC).", "pydefect, finite-size charge corrections, 10 runs: 2 to 3 s each on 4 vCPUs, summing to 22 s.", "Its runs, timed or not, include those on the perfect crystal, and any on an element, but not those behind its hull of competing phases."]}}